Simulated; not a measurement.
{"material": "Ta(110) on GeO₂(101) (rutile structure)", "family": "metal films on ceramics with which they would react", "design": {"metal": "Ta(110)", "substrate": "r-GeO2(101)"}, "interface": "Ta(110) on GeO₂(101) (rutile structure)", "metal_structure": "bcc", "model": "A clean film on a clean face, at 0 K. It is strained to a common cell with at least six of its atoms to a layer, and never to a smaller one or a multiple of that, even where the two lattices match, so it usually meets the face at many different sites. The work of adhesion is the work to part them, or twice the metal's surface energy if that is less. The contact angle follows from it by the Young–Dupré equation.", "method": "r²SCAN+rVV10 with PAW at 450 eV, in the DFT code. The learned potential PET-MAD searched for the face's reconstruction and the film's placing, and DFT relaxed the lowest that it found, with the ceramic's lower half held and the film's outer layers rigid. There is no dipole correction. Each material's crystal and surface energy, and an insulator's band edges, were calculated once beforehand, and aren't among this design's timed runs.", "check_against_measurements": {"summary": "This method failed its check. On 45 pairs that would react, changes in the work of adhesion were 1.3 J/m² from those of liquid drops, mostly read at second hand, where 0.45 was allowed and predicting none gives 0.94. Under half of the large changes had the right sign. The drops' works were divided by 0.78, for temperature. A real drop lies on the products of its reaction, while this film lies on the unreacted crystal. The angle was not scored, and the height and any barrier are unchecked.", "properties": {}}, "warnings": ["A barrier below about 1 eV may be no barrier at all, since r²SCAN's Fermi level stops near its own conduction edge, which lies up to 0.8 eV below HSE06's."], "work_of_adhesion_J_per_m2": 3.54, "work_to_part_J_per_m2": 3.54, "work_to_part_before_sides_relax_J_per_m2": 5.3, "work_to_part_by_PET_MAD_J_per_m2": 3.08, "given_back_as_sides_relax_J_per_m2": {"film": 0.1, "ceramic": 1.65}, "contact_angle_degrees": 76, "metal_surface_energy_J_per_m2": 2.86, "ceramic_surface_energy_mean_of_both_faces_J_per_m2": 2.03, "first_layer_above_highest_ceramic_atom_angstrom": 1.53, "first_layer_to_nearest_ceramic_atom": {"Ta–O": {"least_angstrom": 1.98, "mean_angstrom": 2.09, "film_atoms": 6, "film_atoms_near_the_least": 6, "near_means_within_angstrom": 0.35}, "Ta–Ge": {"least_angstrom": 2.81, "mean_angstrom": 2.9, "film_atoms": 6, "film_atoms_near_the_least": 6, "near_means_within_angstrom": 0.35}}, "in_the_top_angstrom_of_a_cell_of_the_bare_face": "2 O and 2 Ge", "area_angstrom2": 46.2, "film_principal_strains": [0.0547, -0.0497], "angle_as_laid_between_film_shortest_in_plane_bond_and_face_shortest_repeat_degrees": 0.0, "k_mesh": [4, 4, 1], "electron_barrier_with_HSE06_edges_eV": 0.97, "ceramic_HSE06_gap_on_its_mesh_eV": 3.82, "barrier_range_over_the_middle_atoms_eV": 0.7, "barrier_definition": "The bulk's HSE06 conduction edge, lined up on the electrostatic potential at the slab's middle atoms, less the slab's r²SCAN+rVV10 Fermi level. The range is the span of those atoms' line-ups. That span is between single sites of a thin, relaxed slab, and isn't the mean's error. In 173 test designs the innermost atoms alone moved the mean by at most about 0.25 eV.", "bulk_HSE06_and_r2SCAN_edges_seconds_on_16_CPUs": 10, "structure_relaxed_by_PET_MAD": {"cell_angstrom": [[-5.251, 4.398, 0.0], [-5.251, -4.398, 0.0], [0.0, 0.0, 28.657]], "elements": ["O", "O", "O", "O", "Ge", "Ge", "Ge", "Ge", "O", "O", "O", "O", "O", "O", "O", "O", "Ge", "Ge", "Ge", "Ge", "O", "O", "O", "O", "O", "O", "O", "O", "Ge", "Ge", "Ge", "Ge", "O", "O", "O", "O", "O", "O", "O", "O", "Ge", "Ge", "Ge", "Ge", "O", "O", "O", "O", "Ta", "Ta", "Ta", "Ta", "Ta", "Ta", "Ta", "Ta", "Ta", "Ta", "Ta", "Ta", "Ta", "Ta", "Ta", "Ta", "Ta", "Ta", "Ta", "Ta", "Ta", "Ta", "Ta", "Ta"], "positions_angstrom": [[-4.482, 2.945, 5.5], [-4.482, -1.453, 5.5], [-7.107, -0.744, 5.5], [-1.856, -0.744, 5.5], [-5.96, -1.858, 6.359], [-5.96, 2.539, 6.359], [-3.334, -0.338, 6.359], [-8.584, -0.338, 6.359], [-1.984, 1.41, 7.022], [-7.234, 1.41, 7.022], [-4.609, 0.791, 7.022], [-4.609, -3.606, 7.022], [-5.839, -1.297, 8.082], [-5.839, 3.101, 8.082], [-8.464, -0.901, 8.081], [-3.214, -0.901, 8.081], [-7.322, -2.256, 8.756], [-7.322, 2.142, 8.756], [-4.697, 0.057, 8.756], [-9.948, 0.057, 8.756], [-3.576, 1.344, 9.501], [-8.826, 1.344, 9.501], [-6.201, -3.543, 9.501], [-6.201, 0.854, 9.501], [-7.38, -1.358, 10.458], [-2.133, -1.385, 10.444], [-4.76, 3.575, 10.438], [-4.755, -0.829, 10.464], [-3.65, 2.198, 11.154], [-3.642, -2.214, 11.174], [-1.027, -0.011, 11.155], [-6.26, 0.034, 11.183], [-2.544, 0.799, 11.883], [-7.74, 0.866, 12.001], [-5.151, 1.405, 11.931], [-5.131, -3.056, 11.956], [-6.259, -0.782, 12.864], [-1.074, -0.866, 12.832], [-3.661, 3.073, 12.8], [-3.663, -1.411, 12.875], [-5.15, 2.336, 13.663], [-5.244, -2.117, 13.602], [-2.595, -0.077, 13.578], [-7.832, -0.108, 13.663], [-6.784, -3.013, 14.173], [-6.67, 1.359, 14.656], [-4.119, 0.819, 14.225], [-9.358, 0.836, 14.556], [-9.346, 2.155, 16.198], [-11.922, 1.416, 16.129], [-14.434, 0.592, 16.163], [-11.82, 4.304, 16.2], [-14.527, 3.697, 16.075], [-11.928, -1.551, 16.111], [-7.944, 1.028, 18.423], [-10.546, 0.287, 18.451], [-13.17, -0.444, 18.513], [-10.58, 3.224, 18.515], [-13.232, 2.504, 18.463], [-15.848, 1.767, 18.428], [-9.259, 2.126, 20.826], [-11.885, 1.394, 20.826], [-14.51, 0.661, 20.826], [-11.885, 4.325, 20.826], [-14.51, 3.592, 20.826], [-11.885, -1.538, 20.826], [-7.947, 1.027, 23.157], [-10.572, 0.294, 23.157], [-13.197, -0.439, 23.157], [-10.572, 3.226, 23.157], [-13.197, 2.493, 23.157], [-15.823, 1.76, 23.157]]}, "structure_relaxed_by_DFT": {"cell_angstrom": [[-5.251, 4.398, 0.0], [-5.251, -4.398, 0.0], [0.0, 0.0, 28.657]], "elements": ["O", "O", "O", "O", "Ge", "Ge", "Ge", "Ge", "O", "O", "O", "O", "O", "O", "O", "O", "Ge", "Ge", "Ge", "Ge", "O", "O", "O", "O", "O", "O", "O", "O", "Ge", "Ge", "Ge", "Ge", "O", "O", "O", "O", "O", "O", "O", "O", "Ge", "Ge", "Ge", "Ge", "O", "O", "O", "O", "Ta", "Ta", "Ta", "Ta", "Ta", "Ta", "Ta", "Ta", "Ta", "Ta", "Ta", "Ta", "Ta", "Ta", "Ta", "Ta", "Ta", "Ta", "Ta", "Ta", "Ta", "Ta", "Ta", "Ta"], "positions_angstrom": [[-4.482, 2.945, 5.5], [-4.482, -1.453, 5.5], [-7.107, -0.744, 5.5], [-1.856, -0.744, 5.5], [-5.96, -1.858, 6.359], [-5.96, 2.539, 6.359], [-3.334, -0.338, 6.359], [-8.584, -0.338, 6.359], [-1.984, 1.41, 7.022], [-7.234, 1.41, 7.022], [-4.609, 0.791, 7.022], [-4.609, -3.606, 7.022], [-5.839, -1.297, 8.082], [-5.839, 3.101, 8.082], [-8.464, -0.901, 8.081], [-3.214, -0.901, 8.081], [-7.322, -2.256, 8.756], [-7.322, 2.142, 8.756], [-4.697, 0.057, 8.756], [-9.948, 0.057, 8.756], [-3.576, 1.344, 9.501], [-8.826, 1.344, 9.501], [-6.201, -3.543, 9.501], [-6.201, 0.854, 9.501], [-7.382, -1.351, 10.444], [-2.139, -1.378, 10.426], [-4.764, 3.566, 10.423], [-4.758, -0.836, 10.445], [-3.646, 2.193, 11.165], [-3.64, -2.21, 11.176], [-1.028, -0.015, 11.16], [-6.249, 0.036, 11.189], [-2.542, 0.809, 11.88], [-7.747, 0.868, 11.99], [-5.152, 1.396, 11.927], [-5.136, -3.065, 11.937], [-6.28, -0.805, 12.85], [-1.102, -0.894, 12.802], [-3.679, 3.093, 12.788], [-3.697, -1.39, 12.848], [-5.155, 2.357, 13.674], [-5.26, -2.14, 13.576], [-2.608, -0.086, 13.576], [-7.838, -0.093, 13.639], [-6.747, -3.063, 14.172], [-6.687, 1.337, 14.588], [-4.102, 0.853, 14.201], [-9.342, 0.861, 14.496], [-9.294, 2.164, 16.152], [-11.872, 1.406, 16.15], [-14.394, 0.572, 16.145], [-11.8, 4.302, 16.131], [-14.517, 3.663, 16.056], [-11.903, -1.542, 16.078], [-7.917, 1.019, 18.415], [-10.515, 0.272, 18.433], [-13.134, -0.455, 18.466], [-10.549, 3.215, 18.464], [-13.203, 2.503, 18.433], [-15.813, 1.765, 18.394], [-9.23, 2.12, 20.76], [-11.855, 1.388, 20.76], [-14.48, 0.655, 20.76], [-11.855, 4.319, 20.76], [-14.48, 3.586, 20.76], [-11.855, -1.544, 20.76], [-7.917, 1.021, 23.091], [-10.542, 0.288, 23.091], [-13.168, -0.445, 23.091], [-10.542, 3.22, 23.091], [-13.168, 2.487, 23.091], [-15.793, 1.754, 23.091]]}, "notes_on_the_results": {"warnings": ["By PET-MAD's energies of known phases, these two would react, by 0.84 eV an atom. This is their contact before any new phase has grown."]}, "run_times": ["search of a film's placings with PET-MAD (72 atoms): 113 s on 16 vCPUs (AMD EPYC).", "r²SCAN+rVV10 relaxation of a slab, 5 runs (24 to 72 atoms): 34 to 503 s each on 16 vCPUs (Intel Xeon).", "r²SCAN+rVV10 levels of a slab (72 atoms): 95 s on 16 vCPUs (Intel Xeon)."]}